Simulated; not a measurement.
{"formula": "MgPtZn2", "space_group": "I4/mmm", "property": "electron–phonon coupling and superconductivity", "method": {"name": "Harmonic phonons and their coupling to the electrons by linear response in r²SCAN, without spin–orbit coupling, and then the isotropic Eliashberg equations, with an assumed μ* of 0.13, the conventional value (arXiv:cond-mat/9604124), which we take at the phonons' root mean square energy", "program": "dft", "known_error": "In our tests on 39 superconductors it gave 0.3 to 5.5 times the measured transition temperature, and typically 1.3 times, on 20 its λ was typically 1.5 times the value inferred from experiment, and a few metals that hardly superconduct, or don't, got transitions of up to 12 K."}, "notes": ["The mesh of phonons stands for a supercell 12 Å wide. The electrons' smearing of 0.4 eV, with which the phonons were calculated, can hide a weak charge-density wave. For the sums over the Fermi surface, the phonons and their coupling were interpolated onto a much denser mesh.", "Spin–orbit coupling is left out, which may matter with Pt.", "A transition temperature of zero means that none was found down to 0.1 K."], "caution": "Some of these results are doubtful; see the notes after them.", "values": {"electron_phonon_coupling_lambda": 0.3, "lambda_by_the_element_that_moves": {"Mg": 0.03, "Pt": 0.16, "Zn": 0.1}, "three_lowest_branches_share_of_lambda_percent": 64, "most_strongly_coupled_share_of_the_zone_that_gives_half_of_lambda_percent": 38, "superconducting_temperature_K": 0.0, "superconducting_temperature_at_other_mu_star_K": {"0.10": 0, "0.16": 0}, "superconducting_temperature_anisotropic_K": 0.0, "sommerfeld_coefficient_with_phonon_enhancement_mJ_per_K2_per_mol_of_formula_units": 2.6, "states_of_both_spins_at_fermi_level_per_eV_per_atom": 0.21, "plasma_energy_eV": 6.7, "root_mean_square_fermi_speed_1e6_m_per_s": 1.09, "coupling_weighted_logarithmic_mean_phonon_energy_meV": 11, "coupling_weighted_root_mean_square_phonon_energy_meV": 16, "lambda_times_mean_square_phonon_energy_meV2": 73, "phonon_energy_below_which_half_of_lambda_lies_meV": 10, "highest_phonon_energy_meV": 38}, "structure": {"cell": {"a": 3.836, "c": 7.979}, "sites": [["Mg", "2a", 0, 0, 0], ["Pt", "2b", 0, 0, 0.5], ["Zn", "4d", 0, 0.5, 0.25]], "relaxed_in": "r²SCAN", "starting_structure": "a calculated one from the Open Quantum Materials Database"}, "ground_state": {"method": "r²SCAN", "program": "dft", "energy_above_hull_meV_per_atom": 4, "magnetic_order": "none"}, "notes_on_the_results": {"notes": ["With an eighth of the points on the mesh for the Fermi surface, λ comes out within 1%. The full mesh's density of states is within 3% of the converged one. The phonons' own mesh wasn't refined. The phonons were calculated directly at none of the wavevectors that would double the primitive cell, so an instability there could be missed.", "The remaining notes are on the crystal's structure and ground state.", "Learned potentials relaxed some other structures of this formula and put them higher, and DFT didn't calculate them, so one may still be lower."]}, "run_times": {"this_property": ["r²SCAN single point (4 atoms, 147 k-points): 5 s on 4 vCPUs (Intel Xeon).", "r²SCAN relaxation (4 atoms, 600 k-points, 4 steps): 9 s on 4 vCPUs (Intel Xeon).", "r²SCAN relaxation (4 atoms, 3,456 k-points, 4 steps): 9 s on 16 vCPUs (Intel Xeon).", "r²SCAN DFPT electron–phonon coupling with its ground state, Boltzmann resistivity and Eliashberg equations (4 atoms, 9×9×9 k-mesh, 3×3×3 q-mesh, 22×22×22 fine k- and q-mesh): 20 min on 16 vCPUs (Intel Xeon).", "Together these used 5.4 vCPU-hours."]}}